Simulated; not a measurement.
{"formula": "GaF2", "space_group": "C2/c", "property": "Seebeck coefficient against doping and temperature", "of": {"carriers": "holes"}, "method": {"name": "Boltzmann equation at a constant relaxation time, on HSE06's bands with spin–orbit coupling, as our own script fitted them to its levels and r²SCAN's", "program": "The DFT code and BoltzTraP2 26.3.1", "known_error": "In our only tests with gaps over 1 eV in r²SCAN, on three oxides and TiCoSb, whose gaps reach 2.2 eV, it fell short of all 14 measured coefficients, typically by a third."}, "notes": ["BoltzTraP2 interpolated the bands from 202 k-points that symmetry leaves distinct, and misses further points near the edges by about 1 meV.", "Each mass is that of one parabolic band with as many holes and the same conductivity or Seebeck coefficient.", "While one sign of carrier conducts, the coefficient depends on how the relaxation time changes with energy, and not on its length. The second set of values has scattering in proportion to the density of states, which in doped crystals missed measurements by more, nearly always falling short, and sometimes had the wrong sign.", "The highest power factor is sought among the dopings of 10¹⁷ to 10²¹ per cm³ that give the coefficient the carriers' own sign, and leave the Fermi level within 0.5 eV of the gap.", "Doping only moves the Fermi level in the static crystal's bands, which is crude at 10²¹ per cm³. Phonon drag and polarons are left out, and whether the crystal can be so doped or so heated isn't calculated.", "The remaining notes are on the crystal's structure and ground state.", "The gap of a halide in r²SCAN is typically 25 to 35% too narrow, by our tests."], "caution": "Some of these results are doubtful; see the notes after them.", "values": {"net_doping_per_cm3": [1e+18, 1e+19, 1e+20, 1e+21], "seebeck_coefficient_microvolt_per_K": {"300 K": [601, 403, 214, 58], "600 K": [682, 483, 287, 104], "900 K": [722, 524, 327, 136]}, "seebeck_coefficient_with_scattering_by_density_of_states_microvolt_per_K": {"300 K": [543, 347, 166, 46], "600 K": [642, 444, 251, 83], "900 K": [690, 491, 295, 110]}, "seebeck_coefficient_by_axis_microvolt_per_K": {"best conducting": {"300 K": [603, 406, 216, 60], "600 K": [684, 486, 290, 106], "900 K": [726, 528, 331, 140]}, "second": {"300 K": [602, 404, 214, 57], "600 K": [681, 483, 286, 102], "900 K": [719, 520, 322, 128]}, "third": {"300 K": [562, 364, 169, 13], "600 K": [624, 425, 228, 43], "900 K": [660, 462, 264, 73]}}, "conductivity_over_relaxation_time_1e18_per_ohm_m_s": {"300 K": [0.017, 0.17, 1.7, 15], "600 K": [0.016, 0.16, 1.5, 14], "900 K": [0.014, 0.14, 1.4, 13]}, "conductivity_over_relaxation_time_by_axis_1e18_per_ohm_m_s": {"best conducting": {"300 K": [0.034, 0.34, 3.3, 30], "600 K": [0.031, 0.31, 3.1, 28], "900 K": [0.029, 0.29, 2.9, 27]}, "second": {"300 K": [0.015, 0.15, 1.5, 13], "600 K": [0.014, 0.14, 1.4, 12], "900 K": [0.013, 0.13, 1.3, 11]}, "third": {"300 K": [0.0025, 0.025, 0.22, 0.83], "600 K": [0.0015, 0.015, 0.14, 0.72], "900 K": [0.0011, 0.011, 0.1, 0.6]}}, "fermi_level_below_the_valence_band_top_eV": {"300 K": [-0.12, -0.06, 0.01, 0.15], "600 K": [-0.29, -0.17, -0.04, 0.13], "900 K": [-0.48, -0.3, -0.12, 0.11]}, "conductivity_mass_in_electron_masses": {"300 K": [1.6, 1.6, 1.7, 1.9], "600 K": [1.8, 1.8, 1.8, 2.0], "900 K": [2.0, 2.0, 2.0, 2.2]}, "seebeck_mass_in_electron_masses": {"300 K": [2.3, 2.3, 2.3, 2.0], "600 K": [2.1, 2.1, 2.1, 1.9], "900 K": [2.0, 2.0, 1.9, 1.8]}, "highest_power_factor_over_relaxation_time_1e10_W_per_m_K2_s": {"300 K": 8.7, "600 K": 18, "900 K": 25}, "doping_at_that_power_factor_per_cm3": {"300 K": 2e+20, "600 K": 4e+20, "900 K": 6e+20}, "seebeck_coefficient_at_that_power_factor_microvolt_per_K": {"300 K": 148, "600 K": 167, "900 K": 172}, "gap_of_these_bands_eV": 3.67}, "structure": {"cell": {"a": 12.691, "b": 4.897, "c": 5.381, "beta": 106.69}, "sites": [["Ga", "4c", 0.25, 0.25, 0], ["Ga", "4e", 0, 0.2469, 0.25], ["F", "8f", 0.1085, 0.1079, 0.9306], ["F", "8f", 0.2063, 0.4526, 0.681]], "relaxed_in": "r²SCAN", "starting_structure": "a calculated one from the Alexandria database"}, "ground_state": {"method": "r²SCAN", "program": "dft", "energy_above_hull_meV_per_atom": 96, "magnetic_order": "none"}, "notes_on_the_results": {"notes": ["The bands are r²SCAN's, corrected by a fit to HSE06's own levels at 42 k-points. Near the edges the fit misses a point that is left out of it by about 1 meV, on average.", "The bands have a gap of 3.67 eV, against a gap of 3.04 eV in r²SCAN with spin–orbit coupling.", "Within 0.3 eV of their top, the valence bands have maxima at the zone-boundary point k = (1, 0, 0) (one valley). Here k is in the reciprocal axes of the conventional cell. Valleys with a barrier of under 15 meV between them count as one.", "The values without an axis are for grains of all orientations side by side. In so low a symmetry the axes are the conductivity's principal ones, which are found anew at each doping and temperature. It can conduct under 5% as well along the third as it does at best, so the coefficient there is of little use."]}, "run_times": {"this_property": ["r²SCAN+SOC single point with band energies, 5 runs (12 atoms, 60 k-points): from 4 s (bands at 12 k-points) to 39 s (bands at 123 k-points) on 16 vCPUs, summing to 85 s.", "Gaussian-process model of a hybrid's correction to the bands, 3 runs: 1 s each on 4 vCPUs (Intel Xeon), summing to 3 s.", "HSE06+SOC single point with band energies, 2 runs (12 atoms, 30 k-points, light settings): 79 s (bands at 12 k-points) and 96 s (bands at 18 k-points) on 16 vCPUs (Intel Xeon).", "BoltzTraP2, band interpolation and Boltzmann transport (12 atoms, 4 bands, 202 irreducible k-points): 4 s on 4 vCPUs (Intel Xeon).", "BoltzTraP2, band interpolation and search for valleys (12 atoms, 4 bands, 202 irreducible k-points): 3 s on 4 vCPUs (Intel Xeon).", "Together these used 70 vCPU-minutes."]}}